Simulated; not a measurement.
{"conductor": "Mo3Si (A15)", "space_group": "Pm-3n (223)", "shape": "a free-standing wire along [100]", "atoms_in_the_bare_cut's_repeat": "Mo18Si6", "nominal_diameter_nm_at_r²SCAN's_lattice": 0.96, "series": ["The wires of Mo3Si (A15) along [100]"], "about": "The ballistic conductance counts the channels that are open along the current, with the atoms at rest. It's the most that this perfect periodic structure could pass, with ideal contacts, and isn't a resistivity: a real line conducts far less once it's longer than a mean free path, and roughness can scatter its surface's states most.", "method": "Plane-wave PAW DFT in VASP, in r²SCAN, PBEsol and RPBE, at 450 eV, with the datasets Si and Mo_pv, about 11 Å of vacuum and no dipole correction. The structure is r²SCAN's, and in PBEsol and RPBE it's scaled evenly to that method's own bulk volume, without being relaxed again. The self-consistent run, which gives the work function, has a Gaussian smearing of 0.06 eV, and k-points that span 60 Å or more. In its fixed potential we took the bands and their slopes at 39 k-points in r²SCAN, on a mesh that is 3 times as fine near the Fermi level. Our own script then continued each level linearly across its cell of that mesh, found the chemical potential at 300 K, and averaged the number of open channels over the electrons' energies. The bulk's values are calculated likewise, along the same direction. The nominal diameter and cross-section are those of a cylinder that holds the conductor's atoms at the bulk's mean volume for an atom. The excess energy is at 0 K, over as much of the bulk crystal as its atoms make. 1 fΩ m² is 10⁻¹⁵ Ω m², and one quantum is 77.5 µS.", "structure_found_by": "Of the round cuts of about this diameter through the crystal, we took the one that breaks the fewest bonds for its girth and keeps near the formula, by a count of bonds and not by DFT. It keeps r²SCAN's bulk lattice along its axis, in the shortest repeat. PBEsol relaxed all its atoms, both as cut and from a shaken start with no symmetry. The shaken one ended no lower, to within 8 meV, so r²SCAN then relaxed the other. Longer repeats and other packings weren't searched, so it needn't be the lowest form, and a real wire might reconstruct or break up. r²SCAN's relaxation has 0.1 eV of smearing, and k-points that span 80 Å or more. With those it also tried a start with parallel moments and one with mixed signs. The cell is 0.111 eV lower with moments, so it was relaxed again with them, and the other methods start from those. Each method's final run also started from larger moments, whose state is taken, with no further relaxation, if it's over 3 meV lower. r²SCAN was also searched again with its final run's settings, from parallel and mixed moments, and the lowest settled state is taken if it's over 3 meV lower, in that method alone and with no further relaxation. Another magnetic order may be lower still.", "tests": "Our sums gave free electrons' exact conductance within 1% in one, two and three dimensions, but they can miscount at a node or a small gap, usually upwards, unless the mesh there is very fine. Several metals' bulk conductances are within about 1% of those that a second code, our DFT code, gave by another method, and CoSi's and CuAl2's within 3%. A finer mesh moved most tested bulks' by at most about 1%. In six wires, of Cu, Ru, Mo, NiAl, CoSi and NbAs, a cutoff of 600 eV, 5 Å more vacuum or denser k-points in the self-consistent run moved r²SCAN's conductance by at most 1.3%, its excess energy by 0.2% and its work function by 0.09 eV (2%). Two other settings matter more. ", "lab_check": "The conductance hasn't been checked against measurements. The work functions missed our check, on 24 clean faces of ten elements, in films of 1.5 nm or more, against Derry, Kern and Worth's recommended values (as arXiv:1902.07811 quotes them). On average r²SCAN's were 0.28 eV (5.9%) off, PBEsol's 0.20 eV (4.2%) and RPBE's 0.41 eV (8.7%), mostly too low, where our mark was 5%. Their changes between faces were 38 to 43% off, against a mark of 35%, though about 89% had the right sign.", "doubts": ["Some of these results are doubtful; see the notes after them."], "results": {"r²SCAN": {"ballistic_conductance_along": {"[100]": {"in_quanta_of_2e2_over_h": 5.88, "per_area_of_the_cross_section_per_fOhm_m2": 0.635, "the_bulk's_per_fOhm_m2": 0.826, "over_the_bulk's": 0.769, "quanta_with_the_chemical_potential_shifted_by_eV": {"-0.2": 6.09, "-0.1": 6.9, "+0.1": 6.69, "+0.2": 7.94}, "percent_in_the_up_spin": 45, "conductivity_over_the_bulk's_if_all_states_had_one_lifetime": 0.473}}, "density_of_states_at_the_chemical_potential_per_eV_and_atom_of_the_conductor": 0.531, "the_bulk's_density_of_states": 0.44, "work_function_eV": 4.31, "excess_energy_eV_per_atom": 1.166, "excess_energy_per_nominal_surface_J_m2": 3.05, "moments_in_the_atoms'_spheres_muB": {"least": -0.07, "most": 0.43, "sum": 1.82}}, "PBEsol": {"lengths_scaled_by": 0.9942, "ballistic_conductance_along": {"[100]": {"in_quanta_of_2e2_over_h": 7.23, "per_area_of_the_cross_section_per_fOhm_m2": 0.79, "the_bulk's_per_fOhm_m2": 0.81, "over_the_bulk's": 0.975, "quanta_with_the_chemical_potential_shifted_by_eV": {"-0.2": 7.6, "-0.1": 7.58, "+0.1": 6.96, "+0.2": 7.09}, "percent_in_the_up_spin": 49, "conductivity_over_the_bulk's_if_all_states_had_one_lifetime": 0.513}}, "density_of_states_at_the_chemical_potential_per_eV_and_atom_of_the_conductor": 0.92, "the_bulk's_density_of_states": 0.448, "work_function_eV": 4.35, "excess_energy_eV_per_atom": 1.219, "excess_energy_per_nominal_surface_J_m2": 3.23, "moments_in_the_atoms'_spheres_muB": {"least": -0.02, "most": 0.19, "sum": 1.11}}, "RPBE": {"lengths_scaled_by": 1.0074, "ballistic_conductance_along": {"[100]": {"in_quanta_of_2e2_over_h": 6.49, "per_area_of_the_cross_section_per_fOhm_m2": 0.691, "the_bulk's_per_fOhm_m2": 0.804, "over_the_bulk's": 0.86, "quanta_with_the_chemical_potential_shifted_by_eV": {"-0.2": 6.96, "-0.1": 7.2, "+0.1": 6.74, "+0.2": 7.75}, "percent_in_the_up_spin": 50, "conductivity_over_the_bulk's_if_all_states_had_one_lifetime": 0.472}}, "density_of_states_at_the_chemical_potential_per_eV_and_atom_of_the_conductor": 0.788, "the_bulk's_density_of_states": 0.475, "work_function_eV": 4.14, "excess_energy_eV_per_atom": 1.031, "excess_energy_per_nominal_surface_J_m2": 2.66, "moments_in_the_atoms'_spheres_muB": {"least": -0.04, "most": 0.29, "sum": 1.42}}, "PBEsol+SOC": {"no_result": "It's magnetic in PBEsol, and we added spin–orbit coupling only where there are no moments."}}, "agreement_on_the_conductance_per_area": {"[100]": {"range_across_methods_as_percent_of_their_mean": 22, "it_is": "within 3% of the bulk's in at least one method"}}, "inside_the_wire": {"about": "In r²SCAN. The shares of the conductance along [100] weigh each state by its projections on the atoms' spheres, which favour d orbitals.", "a_bond_joins_atoms_of_the_ideal_cut_within_A": 3.28, "percent_of_the_bulk's_bonds_lost": 29, "mean_change_in_a_bond's_length_percent": -2.4, "widest_distance_across_between_nuclei_A": 8.4, "percent_of_atoms_that_lost_a_bond": 79, "percent_of_the_conductance_on_those": 87}, "structure_in_r²SCAN": {"repeat_A": [[4.8891, 0.0, 0.0]], "currents'_directions": {"[100]": [1.0, 0.0, 0.0]}, "atoms_A": [["Mo", 2.445, 5.347, 9.007], ["Si", 0.0, 4.024, 9.007], ["Mo", 0.0, 6.374, 10.23], ["Mo", 2.445, 2.822, 9.007], ["Mo", 0.0, 6.374, 7.783], ["Mo", 3.653, 4.009, 11.319], ["Mo", 3.653, 4.009, 6.694], ["Mo", 1.236, 4.009, 11.319], ["Mo", 1.236, 4.009, 6.694], ["Mo", 2.445, 7.797, 9.007], ["Si", 2.445, 6.365, 11.607], ["Si", 2.445, 6.365, 6.406], ["Mo", 0.0, 1.682, 10.207], ["Mo", 0.0, 1.682, 7.806], ["Mo", 0.0, 6.408, 5.461], ["Mo", 0.0, 6.408, 12.552], ["Si", 2.445, 1.667, 11.293], ["Si", 2.445, 1.668, 6.72], ["Si", 0.0, 8.814, 9.007], ["Mo", 2.445, 0.504, 9.007], ["Mo", 3.714, 8.616, 11.362], ["Mo", 3.714, 8.616, 6.651], ["Mo", 1.175, 8.616, 11.362], ["Mo", 1.175, 8.616, 6.651]], "their_moments_muB": [0.01, 0.0, 0.01, -0.01, 0.01, 0.03, 0.03, 0.03, 0.03, -0.06, 0.0, 0.0, -0.01, -0.01, 0.06, 0.06, 0.0, 0.0, 0.0, -0.03, 0.45, 0.45, 0.45, 0.45]}, "notes_on_the_results": {"doubts": ["It has moments in r²SCAN, unlike the bulk in these runs. r²SCAN tends to overestimate a metal's moments, so they may be too large or spurious."]}, "run_times": ["r²SCAN relaxation of a bulk crystal, in VASP, 2 runs (8 atoms): 49 to 105 s each on 16 vCPUs (AMD EPYC, Intel Xeon).", "r²SCAN bands of a bulk crystal, in VASP (8 atoms): 217 s on 32 vCPUs (Intel Xeon).", "PBEsol relaxation of a bulk crystal, in VASP, 2 runs (8 atoms): 30 to 57 s each on 16 vCPUs (AMD EPYC).", "PBEsol bands of a bulk crystal, in VASP (8 atoms): 180 s on 32 vCPUs (AMD EPYC).", "RPBE relaxation of a bulk crystal, in VASP, 2 runs (8 atoms): 27 to 67 s each on 16 vCPUs (AMD EPYC).", "RPBE bands of a bulk crystal, in VASP (8 atoms): 150 s on 32 vCPUs (AMD EPYC).", "PBEsol bands with spin–orbit coupling of a bulk crystal, in VASP (8 atoms): 660 s on 32 vCPUs (AMD EPYC).", "PBEsol relaxation of a wire, in VASP, 2 runs (24 atoms): 704 to 804 s each on 32 vCPUs (AMD EPYC, Intel Xeon).", "r²SCAN relaxation of a wire, in VASP, 2 runs (24 atoms): 1,804 to 1,808 s each on 32 vCPUs (AMD EPYC, Intel Xeon).", "r²SCAN single point of a wire, in VASP, 5 runs (24 atoms): 1,112 to 1,726 s each on 32 vCPUs (AMD EPYC, Intel Xeon).", "r²SCAN bands of a wire, in VASP (24 atoms): 4,719 s on 32 vCPUs (AMD EPYC).", "r²SCAN single point of a bulk crystal, in VASP (8 atoms): 167 s on 16 vCPUs (AMD EPYC).", "PBEsol bands of a wire, in VASP (24 atoms): 1,519 s on 32 vCPUs (Intel Xeon).", "PBEsol single point of a wire, in VASP (24 atoms): 428 s on 32 vCPUs (AMD EPYC).", "PBEsol single point of a bulk crystal, in VASP (8 atoms): 95 s on 16 vCPUs (AMD EPYC).", "RPBE bands of a wire, in VASP (24 atoms): 2,271 s on 32 vCPUs (AMD EPYC).", "RPBE single point of a wire, in VASP (24 atoms): 686 s on 32 vCPUs (AMD EPYC).", "RPBE single point of a bulk crystal, in VASP (8 atoms): 100 s on 16 vCPUs (AMD EPYC)."]}